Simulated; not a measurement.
{"formula": "CaMnTi8(PO4)12", "space_group": "R-3", "property": "relaxed structure and formation energy", "method": {"name": "r²SCAN+U (U = 1.7 eV on Mn and 1.4 eV on Ti)", "program": "dft", "known_error": "On oxides and halides with a U in our tests, it missed measured formation enthalpies by 0.03 eV per atom and volumes by 1% on average. Its competing phases and elements may have used any of our builds. Put on one zero, their energies agreed within 0.13 meV per atom in nine of ten, but about one magnetic run in fifty ended in another state."}, "notes": ["The hull is built from a list of measured and predicted phases of these elements, in the same method. Most of those were relaxed by a learned potential and then loosely by DFT, which in a few left the potential's cell as it was.", "The energies of the metals with a U, and of O₂, F₂ and Cl₂, each have a shift that is fitted to measured formation enthalpies.", "A label such as Ti1 counts that element's sites, in the structure's order.", "The formation energy is relative to fcc Ca, Mn's fitted energy, Ti's fitted energy, black P (measured enthalpies usually start from red P or else from white P, which lies higher) and O₂'s fitted energy.", "Our list of phases has no other structure of this formula, so none was compared.", "The relaxed crystal is itself among the listed phases, one from the Materials Project.", "In our tests on oxides of divalent Mn or Ni, the gap in r²SCAN with a U was mostly too narrow, by up to 1.8 eV.", "r²SCAN+U can choose the wrong magnetic order, or give one to a crystal that really has none."], "caution": "Some of these results are doubtful; see the notes after them.", "values": {"formation_energy_eV_per_atom": -2.855, "energy_above_hull_meV_per_atom": 0, "band_gap_eV": 3.04, "density_g_per_cm3": 2.99, "volume_Å3_per_atom": 12.83, "magnetic_order": "ferromagnetic", "kind_of_order_is_decided_in_this_method": false, "net_moment_μB_per_formula_unit": 5.0, "dimensions_of_bonding": 3, "is_polar": false, "nearest_neighbours_Å": {"P–O": 1.51, "Ti–O": 1.86, "Mn–O": 2.24, "Ca–O": 2.43}, "neighbours": {"Ca": "6 O at 2.43 Å", "Mn": "6 O at 2.24 Å", "Ti1, Ti2, Ti3 and Ti4": "6 O at 1.86 to 2.04 Å [TiO₆ octahedron, angles 77 to 96°]", "P1 and P2": "4 O at 1.51 to 1.54 Å", "O1, O2, O5, O6, O7 and O8": "1 P at 1.51 to 1.54 Å and 1 Ti at 1.86 to 1.97 Å (P–O–Ti 143 to 157°)", "O3": "1 P at 1.54 Å, 1 Ti at 2.03 Å (P–O–Ti 140°) and 1 Ca at 2.43 Å", "O4": "1 P at 1.54 Å, 1 Ti at 2.04 Å and 1 Mn at 2.24 Å"}, "shortest_distances_of_other_pairs_Å": {"Mn–Ti": 3.12, "Ca–Ti": 3.22}, "lowest_mixture_of_other_formulas": [{"formula": "CaTi4(PO4)6", "space_group": "R-3", "share_of_atoms": 0.5, "formation_energy_eV_per_atom": -2.91, "structure_is_from": "the Materials Project"}, {"formula": "MnTi4(PO4)6", "space_group": "R-3", "share_of_atoms": 0.5, "formation_energy_eV_per_atom": -2.8, "structure_is_from": "the Materials Project"}], "energy_above_that_mixture_meV_per_atom": 0}, "structure": {"cell": {"a": 8.506, "c": 42.999}, "sites": [["Ca", "3a", 0, 0, 0], ["Mn", "3b", 0, 0, 0.5], ["Ti", "6c", 0, 0, 0.075], ["Ti", "6c", 0, 0, 0.1826], ["Ti", "6c", 0, 0, 0.3205], ["Ti", "6c", 0, 0, 0.4276], ["P", "18f", 0.0037, 0.2871, 0.6253], ["P", "18f", 0.008, 0.2907, 0.1273], ["O", "18f", 0.0168, 0.1948, 0.0976], ["O", "18f", 0.0078, 0.8154, 0.405], ["O", "18f", -0.0037, 0.8186, 0.0438], ["O", "18f", 0.0153, 0.836, 0.5394], ["O", "18f", 0.0277, 0.1996, 0.1561], ["O", "18f", 0.0592, 0.2099, 0.6524], ["O", "18f", 0.0397, 0.2037, 0.7928], ["O", "18f", 0.0605, 0.213, 0.2966]], "relaxed_in": "r²SCAN+U (U = 1.7 eV on Mn and 1.4 eV on Ti)", "before_relaxation": {"source": "a calculated one from the Materials Project", "space_group": "R-3", "cell": {"a": 8.566, "c": 43.627}, "sites": [["Ca", "3a", 0, 0, 0], ["Mn", "3b", 0, 0, 0.5], ["Ti", "6c", 0, 0, 0.0741], ["Ti", "6c", 0, 0, 0.1804], ["Ti", "6c", 0, 0, 0.3196], ["Ti", "6c", 0, 0, 0.4266], ["P", "18f", 0.0039, 0.2874, 0.6259], ["P", "18f", 0.0049, 0.2886, 0.1263], ["O", "18f", 0.001, 0.1896, 0.0962], ["O", "18f", 0.0013, 0.8132, 0.4041], ["O", "18f", 0.0007, 0.8221, 0.0427], ["O", "18f", 0.0014, 0.825, 0.5413], ["O", "18f", 0.0481, 0.2051, 0.1536], ["O", "18f", 0.0489, 0.2067, 0.6535], ["O", "18f", 0.055, 0.2096, 0.7954], ["O", "18f", 0.0561, 0.2097, 0.2954]]}}, "notes_on_the_results": {"notes": ["DFT reaches this structure both by itself and after a learned potential has taken the relaxation's first steps. No distortion of lower symmetry was looked for, except any that an order of spins or orbitals brings, so the crystal may be unstable against one.", "Through its 6 O, Ca shares faces with 2 Ti, and corners with 6 P. Through its 6 O, Mn shares faces with 2 Ti, and corners with 6 P. Through its 6 O, Ti1 shares a face with 1 Ca, and corners with 6 P. Through their 6 O, Ti2 and Ti3 each share corners with 6 P. Through its 6 O, Ti4 shares a face with 1 Mn, and corners with 6 P. Through its 4 O, P1 shares corners with 1 Ca and 4 Ti. Through its 4 O, P2 shares corners with 1 Mn and 4 Ti.", "The magnetic order is undecided, since the lowest states are too close to rank with confidence. The spins lie 8.5 Å or more apart and hardly couple, so they would be paramagnetic at all but the lowest temperatures.", "Occupations of the d shells' natural orbitals, out of 1 for each spin, with U = 1.7 eV on Mn and 1.4 eV on Ti: Mn, majority 1.00 × 2, 0.99 × 3 and minority 0.07 × 2, 0.02, 0.01 × 2; Ti1, 0.27 × 2, 0.17 × 2, 0.15 in both spins; Ti2, 0.27 × 2, 0.17 × 2, 0.16 in both spins; Ti3, 0.27 × 2, 0.16 × 3 in both spins. Other sites are left out.", "Whether the band gap is direct is left open, since the calculated cell is nearly 2 copies of a smaller one, whose bands it folds together."]}, "run_times": {"relaxation_and_ground_state": ["The learned potential PET-OMat, first guess at the structure, which DFT may not use (70 atoms): 28 s on 4 vCPUs (AMD EPYC).", "r²SCAN+U single point, 2 runs (70 atoms, spin-polarised): 78 s (16 k-points) and 3.1 min (50 k-points) on 4 vCPUs (Intel Xeon).", "r²SCAN+U single point, 6 runs (spin-polarised): from 4 s (70 atoms, 16 k-points, light settings) to 7 s (140 atoms, 16 k-points, light settings) on one H100 GPU, summing to 28 s.", "r²SCAN+U single point, 2 runs (140 atoms, spin-polarised): 58 s (8 k-points, light settings) and 68 s (25 k-points) on 16 vCPUs (Intel Xeon).", "r²SCAN+U relaxation, 2 runs (70 atoms, 16 k-points, spin-polarised, 7 steps): 7 s each on one H100 GPU.", "r²SCAN+U single point with band energies (70 atoms, 50 k-points, bands at 26 k-points, spin-polarised): 42 s on 16 vCPUs (AMD EPYC 9R45).", "r²SCAN+U single point with band energies (70 atoms, 50 k-points, bands at 57 k-points, spin-polarised): 6 s on one H100 GPU.", "Together these used 64 vCPU-minutes and 48 s of an H100."]}}